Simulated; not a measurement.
{"material": "amorphous As₁₈Te₅₅Se₂₇", "family": "selector and phase-change alloys", "design": {"base": "Te", "second": "As", "second_percent": 18, "third": "Se", "third_percent": 27, "fourth": null, "fourth_percent": 0}, "nominal_atomic_percent": {"As": 18.0, "Se": 27.0, "Te": 55.0}, "method": "One cell of this glass, which learned potentials quenched from the melt and DFT then relaxed. One cell's values scatter about the glass's. The melts were cooled under a load, which was chosen to bring six trial glasses near their measured densities. So fast a quench leaves more disorder than a real glass has, and the composition may really crystallise or unmix. VASP then calculated the cells in r²SCAN+rVV10 at one k-point, without spin. A cell counts as relaxed if no force is over 0.15 eV/Å. A learned potential proposes how the ions follow a strain or a field, and directions in which it slides are pinned. That can leave one cell's modulus a fifth too high. The moduli are Voigt's averages, an upper bound. Neighbours are counted within 0.4 Å of the sum of their covalent radii but not across four-membered rings, and their means are over the atoms. The mean bond length averages each kind of bond's median. The formation energy is from the elements' crystals and molecules, whose runs had their own cutoff and k-meshes, with no correction. The electrons' responses are plain r²SCAN's. The spectrum is of independent electrons on a finer mesh, with the empty bands raised by HSE06's shift. Tauc's line is fitted where α is 100,000 to 400,000 per cm. The index is at 1550 nm, from that spectrum alone. The index leaves out the defects' absorption, below the Tauc gap or under 0.25 eV in r²SCAN. A nearly gapless cell's index can be a fifth from the others'.", "check_against_measurements": {"summary": "Against measurements on chalcogenide films and glasses, this method's mean error, and its root-mean-square error in a change, were: density 3% low and 4% (32 cases, and 1 with no value); Young's modulus 14% low and 20% (32 cases); index 7% high and 11% (18 cases); dielectric constant κ 4% high and 24% (8 cases, and 2 with no value); Tauc gap 22% low and 29% (27 cases). Over amorphous materials of all sorts, they were 1% high and 2% for 50 bond lengths, and 1% high and 13% for 53 coordination numbers. Between like materials the Tauc gap did no better than predicting no change. There were too few cases to judge dielectric constant κ. No formation energy or thermal conductivity was compared.", "properties": {"density": {"bar": "met", "least_change_taken_as_resolved": "10%"}, "Young's modulus": {"bar": "missed, with an error in a change of 20%, against a bar of 13% and 44% for predicting no change", "least_change_taken_as_resolved": "22%"}, "refractive index": {"bar": "missed, with an error in a change of 11%, against a bar of 3.5% and 22% for predicting no change", "least_change_taken_as_resolved": "13%"}, "mean bond length": {"bar": "missed, with an error in a change of 2.7% among films, against a bar of 2% and 22% for predicting no change", "least_change_taken_as_resolved": "4%"}, "mean coordination number": {"bar": "missed, with an error in a change of 13% (15% among films), against a bar of 10% and 69% for predicting no change", "least_change_taken_as_resolved": "17%"}}, "failed": {"Tauc gap, between like materials": "an error in a change of 29%, against a bar of 9% and 24% for predicting no change"}}, "atoms_in_the_cell": {"As": 18, "Se": 27, "Te": 55}, "density_g_per_cm3": 5.295, "youngs_modulus_gpa": 20.17, "mean_coordination": 2.38, "mean_bond_length_angstrom": 2.656, "formation_energy_ev_per_atom": 0.073, "bulk_modulus_gpa": 16.762, "shear_modulus_gpa": 7.761, "failures": [], "structure_from_the_learned_potential": {"cubic_cell_side_angstrom": 14.768, "positions_angstrom": {"As": [[11.467, 5.975, 2.644], [9.231, 13.141, 1.381], [8.173, 5.774, 3.876], [12.638, 11.087, 5.792], [9.663, 1.685, 11.671], [6.498, 0.592, 10.395], [5.36, 12.185, 10.441], [14.572, 2.438, 3.804], [4.332, 3.291, 9.817], [2.192, 13.84, 11.587], [1.84, 5.452, 4.389], [2.569, 2.602, 13.918], [6.53, 9.238, 11.972], [0.495, 14.05, 4.757], [6.612, 13.614, 3.565], [8.524, 2.153, 4.284], [10.5, 4.917, 6.168], [0.229, 7.927, 3.474]], "Se": [[0.856, 0.55, 2.719], [13.771, 0.992, 5.586], [0.026, 13.255, 10.774], [6.929, 0.593, 5.268], [12.502, 3.931, 7.089], [6.958, 3.771, 3.357], [0.451, 2.619, 0.192], [9.147, 9.945, 3.686], [8.25, 2.12, 9.734], [5.882, 9.963, 9.732], [1.749, 3.189, 5.069], [14.512, 6.375, 5.24], [8.155, 12.664, 8.574], [5.898, 11.216, 13.149], [8.876, 3.034, 6.497], [3.014, 11.705, 10.698], [7.535, 0.079, 1.708], [2.605, 14.62, 5.815], [10.057, 3.892, 12.511], [8.862, 9.796, 11.28], [12.067, 12.356, 3.832], [11.344, 4.044, 4.043], [5.126, 2.024, 11.755], [5.989, 6.668, 9.931], [11.704, 12.353, 9.137], [9.243, 6.377, 1.809], [9.768, 6.199, 8.924]], "Te": [[12.823, 13.975, 0.92], [12.798, 8.822, 2.338], [4.294, 14.367, 0.121], [4.028, 14.085, 2.903], [4.633, 10.233, 0.728], [10.03, 14.337, 9.006], [7.817, 0.747, 13.318], [6.361, 4.566, 13.592], [0.652, 9.437, 7.794], [4.045, 3.358, 1.169], [13.782, 7.018, 9.328], [14.552, 10.95, 2.06], [2.514, 5.07, 12.689], [13.92, 7.765, 13.476], [4.963, 10.73, 4.984], [10.022, 8.5, 7.868], [11.312, 8.021, 5.467], [10.033, 13.585, 4.884], [12.743, 5.908, 11.695], [13.978, 1.975, 12.563], [2.631, 6.013, 8.091], [11.591, 1.138, 2.519], [10.402, 2.694, 0.474], [11.186, 10.787, 14.57], [1.831, 13.264, 14.161], [11.935, 0.021, 13.247], [12.396, 4.601, 0.573], [13.55, 12.917, 7.499], [5.996, 7.213, 3.511], [12.355, 9.324, 9.688], [3.454, 8.117, 11.928], [7.954, 5.478, 11.509], [5.249, 1.408, 8.172], [3.465, 6.159, 0.866], [7.789, 10.911, 1.762], [13.262, 12.075, 12.715], [14.628, 9.717, 11.684], [2.419, 8.993, 14.27], [0.344, 10.423, 5.056], [8.645, 11.371, 5.886], [9.135, 12.974, 13.497], [13.01, 1.245, 9.851], [5.266, 12.928, 7.773], [6.976, 5.572, 7.86], [2.452, 12.981, 7.863], [0.714, 4.054, 10.781], [6.333, 8.404, 6.078], [3.182, 8.565, 7.037], [11.627, 3.651, 9.486], [6.308, 6.958, 0.242], [0.758, 5.547, 1.939], [4.486, 4.642, 6.669], [2.08, 2.119, 9.28], [3.37, 9.355, 3.241], [10.13, 8.665, 13.123]]}}, "structure_relaxed_by_dft": {"cubic_cell_side_angstrom": 14.877, "positions_angstrom": {"As": [[11.647, 6.033, 2.733], [9.327, 13.302, 1.58], [8.498, 6.081, 4.123], [12.602, 11.048, 5.584], [9.713, 2.168, 11.799], [6.773, 0.528, 10.563], [5.366, 12.427, 10.625], [14.307, 2.413, 3.735], [4.544, 3.013, 9.694], [2.056, 13.925, 11.519], [1.676, 5.314, 4.554], [3.045, 2.587, 14.435], [6.817, 9.587, 11.829], [14.845, 14.085, 4.732], [6.421, 13.905, 3.482], [8.598, 2.209, 4.29], [10.629, 4.737, 6.25], [0.287, 7.961, 3.517]], "Se": [[0.501, 0.461, 2.681], [13.396, 0.977, 5.494], [14.818, 13.125, 10.77], [6.784, 0.797, 5.11], [12.749, 4.08, 7.25], [7.076, 4.115, 4.046], [0.831, 2.506, 0.1], [9.233, 10.055, 3.695], [8.262, 2.293, 9.873], [5.849, 10.246, 9.696], [1.248, 3.081, 5.211], [14.534, 6.529, 5.344], [8.08, 13.067, 8.538], [6.097, 11.647, 12.887], [9.469, 2.486, 6.514], [3.024, 11.829, 10.755], [7.552, 0.084, 1.649], [2.134, 14.722, 5.684], [9.814, 4.42, 12.658], [9.127, 10.031, 11.194], [12.09, 12.507, 3.692], [11.38, 4.023, 4.044], [5.05, 1.811, 11.757], [5.912, 6.939, 9.621], [11.715, 12.292, 9.19], [9.407, 6.392, 1.909], [9.756, 6.108, 9.027]], "Te": [[13.148, 14.443, 0.58], [12.964, 8.875, 2.354], [4.099, 14.819, 14.829], [3.873, 14.524, 2.743], [4.215, 9.912, 1.462], [10.17, 14.337, 9.19], [7.989, 0.887, 13.411], [6.334, 4.983, 13.612], [0.553, 9.523, 7.799], [4.297, 3.444, 1.754], [14.035, 6.995, 9.355], [14.726, 10.998, 1.968], [3.672, 5.28, 12.537], [13.853, 7.589, 13.659], [5.513, 10.83, 5.153], [10.28, 8.42, 8.105], [11.507, 7.786, 5.746], [10.113, 13.706, 4.844], [12.955, 5.713, 11.634], [14.592, 1.854, 12.313], [2.539, 5.723, 7.954], [11.491, 1.12, 2.202], [10.516, 2.909, 0.33], [11.215, 10.795, 14.673], [1.778, 13.432, 14.136], [11.704, 14.59, 13.11], [12.593, 4.733, 0.614], [13.489, 12.75, 7.392], [6.29, 7.498, 3.856], [12.609, 9.245, 9.97], [3.395, 7.983, 12.387], [7.915, 5.843, 11.343], [5.683, 1.158, 8.173], [3.656, 6.144, 1.479], [7.853, 11.097, 1.841], [13.301, 11.964, 12.821], [14.806, 9.592, 12.028], [2.128, 8.933, 14.759], [0.298, 10.519, 4.997], [8.688, 11.474, 5.888], [9.305, 13.118, 13.66], [13.283, 0.999, 9.855], [5.074, 13.06, 7.297], [6.92, 5.619, 7.724], [2.376, 13.068, 7.674], [0.726, 3.993, 10.862], [6.663, 8.402, 6.474], [3.076, 8.49, 7.371], [11.841, 3.373, 9.524], [6.2, 7.287, 0.316], [0.789, 5.475, 2.07], [4.514, 4.769, 6.326], [2.118, 2.393, 9.013], [3.357, 9.144, 4.227], [10.026, 8.763, 13.202]]}}, "run_times": ["melt and quench on a learned NEP in LAMMPS, and an anneal on PET-MAD-S 1.6, 6 runs (100 atoms): 951 to 1,229 s each on 4 vCPUs (AMD EPYC).", "r²SCAN+rVV10 relaxation in VASP, 6 runs (100 atoms): 1,030 to 2,910 s each on 16 vCPUs (AMD EPYC).", "r²SCAN response to a field in VASP, with no result, 3 runs: 103 to 159 s each on 16 vCPUs (AMD EPYC).", "r²SCAN+rVV10 elastic constants in VASP, 6 runs (100 atoms): 1,058 to 2,021 s each on 16 vCPUs (AMD EPYC).", "HSE06 levels in VASP, 4 runs (100 atoms): 185 to 368 s each on 16 vCPUs (AMD EPYC).", "r²SCAN optical spectrum in VASP, 4 runs (100 atoms): 476 to 1,044 s each on 16 vCPUs (AMD EPYC, Intel Xeon).", "r²SCAN response to a field in VASP (100 atoms): 3,214 s on 16 vCPUs (AMD EPYC).", "r²SCAN+rVV10 force constants in VASP (100 atoms): 953 s on 16 vCPUs (AMD EPYC)."]}